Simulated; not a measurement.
{"formula": "C6H6O3", "space_group": "P-1", "property": "relaxed structure and formation energy", "method": {"name": "r²SCAN+rVV10", "program": "dft", "known_error": "On molecular and organic crystals with hydrogen in our tests, none with a Hubbard U, it put 14 formation energies 0.1 eV per atom below their measured enthalpies, and made volumes 5% too small, on average. Its competing phases and elements may have used any of our builds. Put on one zero, their energies agreed within 0.13 meV per atom in nine of ten, but about one magnetic run in fifty ended in another state."}, "notes": ["The hull is built from a list of measured and predicted phases of these elements, in the same method. Most of those were relaxed by a learned potential and then loosely by DFT, which in a few left the potential's cell as it was.", "The formation energy leaves out zero-point energy, which matters with so much hydrogen.", "The cohesive energy is relative to free atoms, and not to free molecules.", "An organic compound can lie far above the hull and still keep, since its bonds change only over high barriers.", "A label such as C1 counts that element's sites, in the structure's order.", "The formation energy is relative to graphite, H₂ molecules and O₂ molecules.", "In a crystal of molecules, the gap in r²SCAN+rVV10 was typically 35 to 45% narrower than by G₀W₀ in our tests."], "structure": {"cell": {"a": 5.402, "b": 6.818, "c": 7.575, "alpha": 104.24, "beta": 100.33, "gamma": 98.37}, "sites": [["C", "2i", 0.072, 0.2839, -0.0005], ["C", "2i", 0.1175, 0.7914, 0.704], ["C", "2i", 0.1218, 0.3258, 0.3323], ["C", "2i", 0.1677, 0.8255, 0.0229], ["C", "2i", 0.2311, 0.3753, 0.1863], ["C", "2i", 0.2497, 0.8547, 0.5661], ["H", "2i", 0.1274, 0.7942, 0.4264], ["H", "2i", 0.2318, 0.3848, 0.4757], ["H", "2i", 0.3025, 0.8937, 0.1557], ["H", "2i", 0.2973, 1.0234, 0.6021], ["H", "2i", 0.325, 0.3999, 0.8788], ["H", "2i", 0.4279, 0.7962, 0.5681], ["O", "2i", 0.1568, 0.3049, 0.8485], ["O", "2i", 0.2618, 0.8636, 0.879], ["O", "2i", 0.4477, 0.4872, 0.2141]], "relaxed_in": "r²SCAN+rVV10", "before_relaxation": {"source": "a measured one from the Crystallography Open Database", "space_group": "P-1", "cell": {"a": 5.447, "b": 7.33, "c": 7.694, "alpha": 105.35, "beta": 98.42, "gamma": 100.01}, "sites": [["C", "2i", 0.0705, 0.2829, 0.0039], ["C", "2i", 0.1096, 0.7896, 0.7016], ["C", "2i", 0.1223, 0.323, 0.3289], ["C", "2i", 0.1595, 0.8242, 0.0153], ["C", "2i", 0.2315, 0.3708, 0.1847], ["C", "2i", 0.2424, 0.8492, 0.5642], ["H", "2i", 0.1351, 0.794, 0.4441], ["H", "2i", 0.2163, 0.3722, 0.4488], ["H", "2i", 0.2608, 0.8753, 0.1328], ["H", "2i", 0.2806, 0.9882, 0.5943], ["H", "2i", 0.299, 0.389, 0.872], ["H", "2i", 0.3978, 0.8042, 0.5652], ["O", "2i", 0.1534, 0.3084, 0.8524], ["O", "2i", 0.2557, 0.8634, 0.8728], ["O", "2i", 0.444, 0.4785, 0.2072]]}}, "values": {"formation_energy_eV_per_atom": -0.381, "energy_above_hull_meV_per_atom": 260, "cohesive_energy_eV_per_atom": 4.97, "band_gap_eV": 2.97, "gap_is_direct": false, "least_direct_gap_eV": 3.2, "density_g_per_cm3": 1.61, "volume_Å3_per_atom": 8.69, "magnetic_order": "none", "dimensions_of_bonding": 0, "is_polar": false, "nearest_neighbours_Å": {"H–O": 0.99, "C–H": 1.08, "C–O": 1.25}, "neighbours": {"C1, C2 and C5": "1 O at 1.25 to 1.34 Å and 2 C at 1.36 to 1.48 Å", "C3": "1 H at 1.09 Å and 2 C at 1.36 and 1.43 Å (C–C–C 122°)", "C4": "1 H at 1.08 Å, 1 O at 1.35 Å and 1 C at 1.36 Å (O–C–C 123°)", "C6": "3 H at 1.09 Å and 1 C at 1.48 Å", "H1, H2, H3, H4 and H6": "1 C at 1.08 to 1.09 Å", "H5": "1 O at 0.99 Å, facing 1 O at 1.70 Å (O–H···O 144°)", "O1": "1 H at 0.99 Å and 1 C at 1.34 Å", "O2": "2 C at 1.34 and 1.35 Å (120° apart)", "O3": "1 C at 1.25 Å"}, "lowest_mixture_of_other_formulas": [{"formula": "H2O", "space_group": "R-3", "share_of_atoms": 0.6, "formation_energy_eV_per_atom": -1.067, "structure_is_from": "the Materials Project"}, {"formula": "C", "share_of_atoms": 0.4}], "energy_above_that_mixture_meV_per_atom": 260}, "measured": ["Measured at an unlisted temperature: a = 5.447 Å, b = 7.330 Å, c = 7.694 Å, α = 105.35°, β = 98.42° and γ = 100.01° (Shaheen et al., Acta Crystallographica E, 2009; COD 2220694). The relaxed volume is 8.7% smaller. In the measured cell, the relaxed fractional coordinates put every atom but H within 0.07 Å of its measured place, and every H within 0.26 Å. A measured place of H is often rough, above all where it was found with X-rays, which hardly see H and put it too near the atom that it is bonded to.", "Measured: volume 9.52 Å³/atom (296 K, diffraction)."], "notes_on_the_results": {"notes": ["DFT reaches this structure both by itself and after a learned potential has taken the relaxation's first steps. No distortion of lower symmetry was looked for, except any that an order of spins or orbitals brings, so the crystal may be unstable against one.", "Its volume ends 9% smaller and its cell's b ends 7% shorter than in the measured structure from which it began. The calculation leaves out thermal and zero-point expansion.", "The strongest bonds, judged by their lengths, form separate C₆H₆O₃ groups, and the shortest contact between those is H–O at 1.70 Å. Between atoms other than H it is O–O at 2.57 Å.", "Another structure of this formula, in space group P2_12_12_1, made of separate C₆H₆O₃ molecules whose atoms are bonded differently, lies 56 meV per atom below the crystal. That structure has a formation energy of −0.436 eV per atom and 8.8 Å³ per atom, and is listed with 60 atoms in its primitive cell. On its own mesh of k-points, that structure's gap is 4.2 eV in r²SCAN+rVV10.", "No moments survive from a start with parallel spins.", "The band gap is indirect, from the zone-boundary point k = (0, 0.5, 0) to a point near k = (0.5, −0.5, 0.1). The least direct gap lies at the zone-boundary point k = (0.5, −0.5, 0). Here k is in the reciprocal axes of the conventional cell."]}, "run_times": {"relaxation_and_ground_state": ["The learned potential PET-MAD, first guess at the structure, which DFT may not use (30 atoms): 34 s on 4 vCPUs (AMD EPYC).", "r²SCAN+rVV10 single point, 2 runs (30 atoms, 45 k-points, spin-polarised): 9 to 13 s each on 16 vCPUs (Intel Xeon).", "r²SCAN+rVV10 relaxation, 5 runs (30 atoms): from 6 s (168 k-points, 2 steps) to 37 s (30 k-points, 7 steps) on 16 vCPUs, summing to 95 s.", "r²SCAN+rVV10 single point with band energies, 3 runs (30 atoms, 45 k-points): from 3 s (bands at 15 k-points) to 20 s (bands at 155 k-points) on 16 vCPUs, summing to 39 s.", "Together these used 44 vCPU-minutes."]}}